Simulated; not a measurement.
{"formula": "PdGa", "space_group": "P2_13", "property": "the elastic constants, and the bulk, shear and Young's moduli, in a hybrid", "method": {"name": "small strains in a hybrid, starting from the crystal as relaxed in r²SCAN0", "program": "dft", "run_in": "r²SCAN0", "as_run": ["The DFT code strained the relaxed crystal in r²SCAN0. Its stresses are corrected for a coarse k-mesh by runs of r²SCAN. r²SCAN has next to no gap there, so that correction is rough. With unscreened exchange a metal's shear constants may be further off."], "in_general": "The crystal is strained slightly along each independent direction, in the hybrid that relaxed it and its own magnetic order. Each cell's atoms are relaxed on a coarse k-mesh, and r²SCAN's change of stress on a fine one corrects for that, except in a magnetic or correlated insulator, or where a strain nearly closes r²SCAN's gap. The moduli are Hill's means at 0 K. The DFT code relaxes the crystal and each strained cell's atoms, and gives the stresses. Our own scripts combine them and fit the constants."}, "caution": "Some of these results are doubtful; see the notes after them.", "values": {"bulk_modulus_in_GPa": 157, "shear_modulus_in_GPa": 59, "Young's_modulus_in_GPa": 157}, "structure": {"cell": {"a": 4.876}, "sites": [["Pd", "4a", 0.3584, 0.3584, 0.3584], ["Ga", "4a", 0.6573, 0.6573, 0.6573]], "relaxed_in": "r²SCAN0", "starting_structure": "a measured one from the Crystallography Open Database"}, "notes_on_the_results": {"notes": ["The DFT code strained the relaxed crystal in r²SCAN0. Its stresses are corrected for a coarse k-mesh by runs of r²SCAN. r²SCAN has next to no gap there, so that correction is rough. With unscreened exchange a metal's shear constants may be further off.", "Elastic constants in GPa (atoms relaxed under strains of about 2%): C₁₁ = 243, C₁₂ = 114, C₄₄ = 55.8.", "A polycrystal, by Hill's mean: bulk modulus 157 GPa, shear modulus 59.1 GPa, Young's modulus 157 GPa, Poisson's ratio 0.33.", "With 128 k-points on the coarse mesh in place of 125, the bulk and shear moduli are 157 and 67.6 GPa, and single strains' stiffnesses move by up to 17%.", "Held at the hybrid's lattice and not its own, and with its atoms relaxed, r²SCAN gives a bulk modulus of 164 GPa and a shear modulus of 60.2 GPa."], "on_the_method": {"caveats": ["With 128 k-points on the coarse mesh in place of 125, the bulk and shear moduli are 157 and 67.6 GPa, and single strains' stiffnesses move by up to 17%."]}}, "run_times": {"this_calculation": ["r²SCAN relaxation in a fixed cell for the elastic constants, 3 runs (8 atoms, 14×14×14 k-mesh): from 89 s (3 steps) to 5.3 min (4 steps) on 16 vCPUs, summing to 11 min.", "r²SCAN0 relaxation in a fixed cell for the elastic constants, 2 runs (8 atoms, 5×5×5 k-mesh, 4 steps): 3.5 to 5.7 min each on 16 vCPUs.", "r²SCAN single point for the elastic constants, 4 runs (8 atoms): from 10 s to 11 s (both of those: 5×5×5 k-mesh) on 4 vCPUs (AMD EPYC), summing to 41 s.", "r²SCAN single point for the elastic constants, 2 runs (8 atoms, 14×14×14 k-mesh): 42 to 88 s each on 16 vCPUs.", "r²SCAN0 single point for the elastic constants, 2 runs (8 atoms, 128 k-points): 57 to 61 s each on 16 vCPUs (AMD EPYC).", "Together these used 6.5 vCPU-hours."]}}